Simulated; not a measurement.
{"reaction": "[Fe(NH₃)₆]³⁺ + e⁻ ⇌ [Fe(NH₃)₆]²⁺", "what": "Reduction of Fe(III) with 6 × ammonia, at a net charge of +3, to Fe(II), with no proton", "ligand": {"name": "ammonia", "as_a_neutral_molecule": "NH₃", "SMILES_without_its_movable_protons,_and_with_its_donors_numbered": "[NH3:1]"}, "about": "An equilibrium in water at 25 °C and infinite dilution, of the sort that decides what wet etches, cleans and polishes dissolve and keep in solution. A complex here has one central atom, and is given in its lowest form found, with whatever number of bound waters that has. Ions and ligands are crossed to fill series, so many of these species would really precipitate, polymerise or react further, or form too slowly to be seen, and none of that is considered.", "series": ["Reduction of M(III) with 6 × ammonia, at a net charge of +3, to M(II), with no proton", "Reduction of Fe(III) with 6 × L, at a net charge of +3, to Fe(II), with no proton", "Reduction of Fe(III) with n × ammonia, at a net charge of +3, to Fe(II), with no proton", "Reduction of Fe(III) with 6 × ammonia, at a net charge of q, to Fe(II), with no proton"], "method": {"solvent": "There are two models of the water, both inside a continuum. The fuller one gives each solute 12 explicit outer waters, beyond any that are bound to its centre. The other has no outer waters. The continuum has no hydrogen bonds, and hydrates small or highly charged ions too weakly, so without outer waters a reaction that neutralises charge is often too favourable by many powers of ten.", "structures": "The learned potential OrbMol-v2, with a cheap continuum and corrections from DFT, searched the number of bound waters, the donors, the protons' places, the shape and the conformation. The lowest forms were then relaxed in B3LYP-D4 by PySCF, in C-PCM water with SMD's radii, with def2-SVP on H to F, def2-TZVP on heavier atoms (less the main groups' f functions), and diffuse functions on N, chalcogens and halogens. They were ranked by their free energy in ωB97M-V, the main method, less 8 kJ/mol for each bound water, which is our estimate of its gain from outer waters. The lowest was given outer waters, as were any close second and any likely form with one or two more bound waters, which may last only among outer ones. The lowest of those was then taken, by that method and the potential's vibrations, or by DFT's own where those were in doubt. It's used in every method. The model with no outer waters uses the form from which that cluster was begun, which needn't be its own lowest. Except under its clusters, a species is described below as it is with no outer waters.", "outer_waters": "The learned potential searched about 250 arrangements of the outer waters on that form, and B3LYP-D4 relaxed the whole of the likeliest cluster in which the solute keeps its protons and ligands. Its vibrations are from one-sided differences of DFT's forces, less the potential's estimate of their anharmonic error. A solute X has the chemical potential of X(H₂O)₁₂, less that of (H₂O)₁₂ at a twelfth of the liquid's concentration. One minimum so stands for the liquid's many arrangements. Bound waters may come off as it relaxes, which leaves more than 12 outer ones, and those further ones are subtracted at water's own chemical potential. The solute's conformation isn't searched again among the waters, so it may keep an inner hydrogen bond that they would really open. A free ligand, or an ion with only water's ligands, usually has the mean of two or three independent searches. Any CCSD(T) value with outer waters is ωB97M-V's, plus what CCSD(T) changes in the reaction without them, in which each proton is for this counted as H₃O⁺ less H₂O. There is none if a species has another form among the waters.", "free_energies": "All methods share the terms for nuclear motion: a rigid rotor with B3LYP-D4's unscaled harmonic vibrations, from differences of its forces, with Grimme's free-rotor entropy for modes under about 100 cm⁻¹. Small imaginary wavenumbers, which waters' nearly free turns often give, count as real. The terms include the spin's multiplicity and the symmetry number, which for a complex and its clusters is that of its donors on the nearest ideal polyhedron, halved if it's chiral and its ligand isn't. A linear complex has the whole molecule's, if that is larger. Other forms, conformers and orbital degeneracy aren't counted. Solutes are at 1 mol/L, and water is the pure liquid.", "stand_ins": "So it searched again, with a closed-shell element standing in for the centre, for the forms of [Fe(NH₃)₆]³⁺. DFT relaxed both results with the real element, and the second was taken if it was clearly lower or a new form.", "energies": "Final energies are single points by PySCF, in the def2-TZVPD basis with density fitting, in SMD's continuum of water at 25 °C, with SMD18's radii for Br and I and at least 2 Å for each metal. Elements past Kr have def2's scalar-relativistic core potentials, and there is no other relativity, no spin–orbit coupling and no counterpoise correction. The second continuum is C-PCM, with 1.2 times the van der Waals radii (1.32 Å for H, and at least 2.4 Å for metals) and no surface tensions. The values in a vacuum are on the same structures. There most ions with two or more negative charges don't bind their last electrons, which only the basis holds in. Open shells are unrestricted. Several fillings of the centre's open shell were tried where its levels lie close. ", "water": "With outer waters, a water molecule's chemical potential is the step from (H₂O)₁₂ to (H₂O)₁₃, by the means of about 16 searches of each. Without them, it's that of one molecule in the continuum, at 55.34 mol/L.", "protons": "With outer waters, the proton's chemical potential is calculated, as the step from (H₂O)₁₂ to H⁺(H₂O)₁₂. Without them it isn't calculated: its hydration free energy is −1112.5 kJ/mol, which Tissandier and colleagues derived from measurements (as given by Kelly, Cramer and Truhlar, J. Phys. Chem. B 111, 408).", "electrons": "The electron is at the standard hydrogen electrode, with H₂ gas at 1 bar calculated in the same method.", "properties": "Charges, spins and Wiberg's bond orders are of ωB97M-V's orbitals in SMD, in intrinsic atomic orbitals that are built on the free atoms' Hartree–Fock orbitals. The frontier levels are that calculation's too, where the lowest empty one is often a diffuse state, and the dipole is about the centre of mass.", "tests": "Of 464 species that were searched again with twice the starts, 13 came out over 14 kJ/mol lower with outer waters, which is 2.5 powers of ten in a constant, and 13 as much higher. The largest fall was 25 kJ/mol. Of 925 searches of outer waters on ions that had several, 1 ended over 25 kJ/mol above their middle one, or the lower of two. Such a stray is left out, but wouldn't be noticed in a complex with a ligand, which nearly always has only one. In 189 reactions with no outer waters, ωB97M-V/def2-QZVPPD was 2.9 kJ/mol from the main method on average (4.2% of their free energies' mean size). In 189 reactions with no outer waters, ωB97M-V by Psi4 was 0.9 kJ/mol from the main method on average (1.3% of their free energies' mean size).", "runs": "The runs below include those on rival forms, whose warnings needn't apply to the forms that are used."}, "results": [{"model": "with 12 outer waters", "equation": "[Fe(NH₃)₆]³⁺ + e⁻ ⇌ [Fe(NH₃)₆]²⁺", "known_error": "Against 76 potentials that were measured, or follow from measured constants, ωB97M-V's values with 12 outer waters were 0.20 V off on average (34% of their mean size), with a mean error of +0.12. The other methods' average misses were: PBE0-D3(BJ) 0.19, r²SCAN-D4 0.31, CCSD(T) 0.08 (on 12). Between like-charged cases that differ only in the ion or the ligand, the 104 changes were off by 35% of their measured mean size, and 96% of the 83 of 0.2 V or more had the right sign. Within one oxidation state, the 46 changes were off by 14% of their measured mean size, and 100% of the 35 of 0.2 V or more had the right sign. The check of ωB97M-V, whose marks were 0.3 V, 50% and 85%, was passed. For the 11 with this case's charges, the mean error was +0.10, with a standard deviation of 0.11. For the 5 with this ion, the mean error was +0.23, with a standard deviation of 0.18. For the 5 with this ligand, the mean error was +0.09, with a standard deviation of 0.03.", "scatter": "Independent searches of one solute's outer waters scatter by about 6 kJ/mol, which here is a standard deviation of about 0.08 in the value.", "standard potential against the hydrogen electrode, in V": {"ωB97M-V": 0.81, "PBE0-D3(BJ)": 0.95, "r²SCAN-D4": 0.24}, "agreement": "The 3 methods agree in sign, and span 0.71, or 88% of ωB97M-V's value. They share the structures and the model of the water, whose errors aren't in that spread."}, {"model": "with no outer waters", "equation": "[Fe(NH₃)₆]³⁺ + e⁻ ⇌ [Fe(NH₃)₆]²⁺", "known_error": "Against 76 potentials that were measured, or follow from measured constants, ωB97M-V's values with no outer waters were 0.47 V off on average (83% of their mean size), with a mean error of +0.43. The other methods' average misses were: PBE0-D3(BJ) 0.36, r²SCAN-D4 0.27, LC-ωPBE-D3(BJ) 0.44, CCSD(T) 0.29 (on 12). Between like-charged cases that differ only in the ion or the ligand, the 104 changes were off by 29% of their measured mean size, and 99% of the 83 of 0.2 V or more had the right sign. Within one oxidation state, the 46 changes were off by 18% of their measured mean size, and 100% of the 35 of 0.2 V or more had the right sign. The check of ωB97M-V, whose marks were 0.3 V, 50% and 85%, was missed. For the 11 with this case's charges, the mean error was +0.71, with a standard deviation of 0.29. For the 5 with this ion, the mean error was +0.36, with a standard deviation of 0.45. For the 5 with this ligand, the mean error was +0.44, with a standard deviation of 0.12.", "standard potential against the hydrogen electrode, in V": {"ωB97M-V": 0.97, "PBE0-D3(BJ)": 0.92, "r²SCAN-D4": 0.18, "LC-ωPBE-D3(BJ)": 0.69}, "agreement": "The 4 methods agree in sign, and span 0.79, or 81% of ωB97M-V's value. They share the structures and the model of the water, whose errors aren't in that spread.", "in_another_continuum": {"ωB97M-V in C-PCM": 1.24}}], "free_energy's_parts_kJ_per_mol, with H₂ as the reductant": {"ωB97M-V energy in a vacuum": 25.4, "ωB97M-V SMD solvation": 1063.4, "the protons' cited hydration": -1112.5, "B3LYP-D4 nuclear motion, with spin and symmetry": -70.2, "total with no outer waters": -94.0, "ωB97M-V change to the model with outer waters": 15.7, "total with 12 outer waters": -78.2}, "species": [{"species": "[Fe(NH₃)₆]³⁺", "spin": "doublet", "spins_tried": ["sextet", "doublet"], "ωB97M-V_⟨S²⟩": 0.77, "coordination_number": 6, "shape": "octahedral", "bonds_to_the_centre": [{"donor": "NH₃", "B3LYP-D4_lengths_Å": [2.007, 2.009, 2.009, 2.011, 2.012, 2.013], "ωB97M-V_bond_orders": [0.39, 0.39, 0.39, 0.39, 0.39, 0.39]}], "ωB97M-V_charges_e": {"Fe": 1.37, "NH₃, on average": 0.27}, "ωB97M-V_spin_on_the_centre": 1.1, "most_positive_proton": {"on": "N", "ωB97M-V_charge_e": 0.352, "B3LYP-D4_bond_length_Å": 1.026}, "ωB97M-V_levels_eV": {"highest filled": -11.387, "lowest empty": -0.669}, "ωB97M-V_dipole_D": 0.09, "ωB97M-V_SMD_solvation_energy_kJ_per_mol": -1832.6, "B3LYP-D4_zero_point_energy_kJ_per_mol": 627.6, "B3LYP-D4_symmetric_stretch_of_the_bonds_to_the_centre_cm⁻¹": 467, "symmetry_number": 24, "searched": {"relaxations by the learned potential": 1584, "constitutions ranked by DFT": 7, "forms that DFT began to relax": 18}, "other_forms": [{"form": "[Fe(NH₃)₆]³⁺", "spin": "sextet", "shape": "octahedral", "donors": {"NH₃": 6}, "free_energy_above_it_with_no_outer_waters_kJ_per_mol": {"ωB97M-V": 5.1, "PBE0-D3(BJ)": -23.1, "r²SCAN-D4": 14.3, "LC-ωPBE-D3(BJ)": 20.2}}], "B3LYP-D4_harmonic_wavenumbers_cm⁻¹": "38i 69 100 106 124 138 199 207 236 252 266 275 284 294 306 416 416 462 467 474 476 690 702 704 738 748 770 775 782 786 797 801 818 1306 1308 1324 1326 1332 1358 1580 1584 1587 1588 1591 1592 1596 1599 1601 1602 1611 1612 3435 3436 3437 3437 3438 3442 3532 3534 3536 3538 3540 3540 3540 3541 3544 3545 3546 3547", "B3LYP-D4_atoms_Å": "Fe 0.000 0.000 0.000; N -1.699 -0.366 1.012; H -1.522 -0.898 1.870; H -2.176 0.493 1.304; H -2.385 -0.910 0.479; N -0.672 -0.856 -1.693; H -0.745 -0.189 -2.468; H -1.597 -1.286 -1.594; H -0.047 -1.601 -2.018; N 1.737 0.392 -0.931; H 2.522 -0.082 -0.470; H 1.969 1.390 -0.926; H 1.760 0.092 -1.910; N -0.735 1.770 -0.598; H -0.807 2.458 0.158; H -1.684 1.662 -0.972; H -0.186 2.208 -1.344; N 0.744 0.866 1.653; H 1.074 1.821 1.477; H 0.072 0.930 2.425; H 1.551 0.352 2.021; N 0.628 -1.826 0.567; H -0.101 -2.533 0.429; H 1.444 -2.151 0.039; H 0.885 -1.872 1.558", "forms_compared_with_outer_waters": {"about": "Each is from its own search, and as DFT left it. Their free energies are by ωB97M-V and the learned potential's vibrations, and are unsure by about 10 kJ/mol. ", "forms": [{"form": "[Fe(NH₃)₆]³⁺", "spin": "doublet", "shape": "octahedral", "donors": {"NH₃": 6}, "free_energy_kJ_per_mol": 0}, {"form": "[Fe(NH₃)₆]³⁺", "spin": "sextet", "shape": "octahedral", "donors": {"NH₃": 6}, "free_energy_kJ_per_mol": 20}]}, "its_clusters_with_outer_waters": [{"hydrogen_bonds_given_to_the_outer_waters": 11, "hydrogen_bonds_taken_from_them": 0, "ωB97M-V_charge_on_them_e": 0.37, "B3LYP-D4_bonds_to_the_centre_Å": {"NH₃": [2.006, 2.008, 2.008, 2.009, 2.009, 2.015]}, "ωB97M-V_chemical_potential_less_that_with_no_outer_waters_kJ_per_mol": -2.0}], "the_first_cluster's_B3LYP-D4_atoms_Å": "Fe 0.000 0.000 0.000; N -1.653 -0.585 0.980; H -1.429 -1.017 1.888; H -2.267 0.205 1.195; H -2.215 -1.262 0.450; N -0.508 -1.111 -1.591; H -0.513 -0.542 -2.442; H -1.443 -1.530 -1.510; H 0.156 -1.879 -1.763; N 1.666 0.619 -0.936; H 2.501 0.387 -0.390; H 1.662 1.639 -1.066; H 1.809 0.186 -1.857; N -1.055 1.551 -0.716; H -1.588 2.009 0.037; H -1.730 1.276 -1.433; H -0.449 2.273 -1.122; N 0.583 1.157 1.544; H 0.648 2.143 1.275; H -0.057 1.128 2.347; H 1.508 0.892 1.892; N 1.011 -1.559 0.761; H 0.735 -2.453 0.349; H 2.028 -1.473 0.639; H 0.850 -1.643 1.768; O 4.898 -0.513 -2.108; H 5.098 0.430 -2.211; H 4.068 -0.661 -2.627; O 3.448 -3.846 -0.234; H 3.075 -4.270 0.554; H 3.698 -2.936 0.059; O 1.204 3.574 -1.033; H 0.761 3.954 -0.236; H 1.279 4.305 -1.664; O -1.541 1.248 3.837; H -1.172 1.649 4.637; H -1.373 0.276 3.915; O -2.288 2.775 1.699; H -2.101 2.232 2.502; H -3.147 3.196 1.853; O 1.788 -1.421 4.044; H 2.181 -0.633 3.637; H 2.267 -2.166 3.648; O 3.973 -1.200 0.346; H 4.614 -0.994 1.041; H 4.386 -0.902 -0.507; O 1.549 -3.244 -2.095; H 2.218 -3.522 -1.418; H 1.382 -4.028 -2.639; O 2.508 -1.016 -3.339; H 2.172 -1.877 -2.982; H 2.463 -1.091 -4.303; O -0.153 4.442 1.186; H -0.930 3.880 1.424; H 0.324 4.589 2.017; O -3.154 -2.366 -0.919; H -4.023 -2.080 -1.243; H -3.217 -3.332 -0.859; O -0.947 -1.408 3.779; H -1.351 -2.020 4.412; H 0.028 -1.474 3.919"}, {"species": "[Fe(NH₃)₆]²⁺", "spin": "quintet", "spins_tried": ["quintet", "singlet"], "ωB97M-V_⟨S²⟩": 6.007, "coordination_number": 6, "shape": "octahedral", "bonds_to_the_centre": [{"donor": "NH₃", "B3LYP-D4_lengths_Å": [2.235, 2.237, 2.237, 2.237, 2.256, 2.259], "ωB97M-V_bond_orders": [0.18, 0.18, 0.18, 0.18, 0.17, 0.17]}], "ωB97M-V_charges_e": {"Fe": 1.38, "NH₃, on average": 0.1}, "ωB97M-V_spin_on_the_centre": 3.77, "most_positive_proton": {"on": "N", "ωB97M-V_charge_e": 0.325, "B3LYP-D4_bond_length_Å": 1.023}, "ωB97M-V_levels_eV": {"highest filled": -7.996, "lowest empty": 0.743}, "ωB97M-V_dipole_D": 0.09, "ωB97M-V_SMD_solvation_energy_kJ_per_mol": -769.3, "B3LYP-D4_zero_point_energy_kJ_per_mol": 591.0, "B3LYP-D4_symmetric_stretch_of_the_bonds_to_the_centre_cm⁻¹": 331, "symmetry_number": 24, "searched": {"relaxations by the learned potential": 1056, "constitutions ranked by DFT": 5, "forms that DFT began to relax": 5}, "other_forms": [{"form": "[Fe(NH₃)₆]²⁺", "spin": "singlet", "shape": "octahedral", "donors": {"NH₃": 6}, "free_energy_above_it_with_no_outer_waters_kJ_per_mol": {"ωB97M-V": 39.2, "PBE0-D3(BJ)": 84.1, "r²SCAN-D4": 35.7, "LC-ωPBE-D3(BJ)": 54.5}}], "B3LYP-D4_harmonic_wavenumbers_cm⁻¹": "29 54 56 67 79 84 101 104 112 137 138 144 147 148 155 227 235 297 304 315 331 430 435 440 471 474 496 498 514 517 528 531 544 1164 1166 1167 1172 1176 1179 1588 1589 1590 1591 1592 1593 1594 1596 1596 1597 1598 1598 3451 3452 3453 3453 3453 3454 3564 3565 3565 3566 3566 3566 3567 3567 3567 3567 3568 3568", "B3LYP-D4_atoms_Å": "Fe 0.000 0.000 0.000; N 1.483 0.421 -1.621; H 2.374 -0.049 -1.440; H 1.699 1.416 -1.722; H 1.173 0.099 -2.541; N 0.864 1.717 1.181; H 0.343 1.913 2.039; H 0.854 2.584 0.639; H 1.836 1.568 1.462; N -1.477 -0.436 1.623; H -2.365 0.044 1.457; H -1.161 -0.142 2.550; H -1.700 -1.432 1.698; N -1.398 1.399 -1.045; H -1.065 2.366 -1.066; H -1.577 1.134 -2.017; H -2.311 1.422 -0.582; N 1.382 -1.412 1.045; H 1.006 -2.361 1.109; H 1.602 -1.125 2.002; H 2.277 -1.491 0.557; N -0.878 -1.692 -1.211; H -0.782 -1.527 -2.216; H -1.877 -1.832 -1.041; H -0.428 -2.592 -1.028", "forms_compared_with_outer_waters": {"about": "Each is from its own search, and as DFT left it. Their free energies are by ωB97M-V and the learned potential's vibrations, and are unsure by about 10 kJ/mol. ", "forms": [{"form": "[Fe(NH₃)₆]²⁺", "spin": "quintet", "shape": "octahedral", "donors": {"NH₃": 6}, "free_energy_kJ_per_mol": 0}, {"form": "[Fe(NH₃)₆]²⁺", "spin": "singlet", "shape": "octahedral", "donors": {"NH₃": 6}, "free_energy_kJ_per_mol": 49}]}, "its_clusters_with_outer_waters": [{"hydrogen_bonds_given_to_the_outer_waters": 4, "hydrogen_bonds_taken_from_them": 0, "ωB97M-V_charge_on_them_e": 0.14, "B3LYP-D4_bonds_to_the_centre_Å": {"NH₃": [2.207, 2.221, 2.246, 2.249, 2.258, 2.267]}, "ωB97M-V_chemical_potential_less_that_with_no_outer_waters_kJ_per_mol": 6.7}], "the_first_cluster's_B3LYP-D4_atoms_Å": "Fe 0.000 0.000 0.000; N 1.188 0.253 -1.914; H 2.172 -0.004 -1.805; H 1.178 1.212 -2.269; H 0.819 -0.337 -2.663; N 1.169 1.638 0.939; H 0.647 2.515 0.985; H 2.057 1.849 0.477; H 1.391 1.366 1.904; N -1.233 -0.127 1.876; H -2.204 -0.335 1.627; H -1.246 0.753 2.396; H -0.924 -0.845 2.534; N -1.569 1.292 -0.955; H -1.269 2.263 -1.063; H -1.791 0.940 -1.893; H -2.449 1.312 -0.435; N 1.516 -1.452 0.830; H 1.054 -2.326 1.091; H 1.970 -1.101 1.675; H 2.258 -1.697 0.172; N -1.086 -1.740 -0.813; H -0.712 -2.016 -1.719; H -2.085 -1.588 -0.947; H -1.000 -2.551 -0.206; O -3.852 -3.931 -1.358; H -3.610 -3.795 -0.416; H -3.021 -4.232 -1.791; O -4.273 -1.256 -1.953; H -4.133 -2.230 -1.850; H -3.554 -0.949 -2.551; O -0.559 -3.864 1.842; H -1.510 -3.626 1.692; H -0.589 -4.738 2.260; O -1.473 -4.706 -2.578; H -0.800 -4.820 -1.853; H -1.520 -5.563 -3.029; O -3.184 -3.241 1.316; H -3.785 -3.621 1.974; H -3.490 -2.307 1.188; O -4.036 -0.706 0.709; H -4.911 -0.485 1.059; H -4.158 -0.812 -0.270; O -0.396 -2.547 -3.869; H -0.833 -3.373 -3.538; H -0.198 -2.713 -4.803; O 0.454 -4.836 -0.666; H 1.040 -4.175 -1.100; H 0.164 -4.438 0.182; O 0.313 -2.248 3.934; H -0.390 -2.297 4.598; H 0.004 -2.816 3.188; O 1.599 0.201 3.665; H 1.134 -0.661 3.777; H 2.245 0.232 4.385; O -2.162 -0.386 -3.581; H -2.453 -0.103 -4.460; H -1.549 -1.140 -3.743; O 1.906 -3.177 -2.337; H 1.179 -2.825 -2.898; H 2.433 -2.407 -2.082"}], "run_times": ["a search by a learned potential (OrbMol-v2, with a cheap continuum), with single points by B3LYP-D4 in C-PCM water in PySCF, 5 runs (25 to 28 atoms): 129 to 176 s each on 16 vCPUs (AMD EPYC, Intel Xeon).", "relaxation of the likeliest forms by B3LYP-D4 in C-PCM water, in PySCF, 6 runs (25 atoms): 176 to 619 s each on 8 vCPUs (AMD EPYC, Intel Xeon).", "a search by a learned potential (OrbMol-v2, with a cheap continuum), with single points and forces by B3LYP-D4 in C-PCM water in PySCF, 4 runs (25 to 28 atoms): 187 to 291 s each on 16 vCPUs (AMD EPYC, Intel Xeon).", "a search by a learned potential (OrbMol-v2, with a cheap continuum and a closed-shell stand-in for the centre), with single points and forces by B3LYP-D4 in C-PCM water in PySCF (25 atoms): 225 s on 16 vCPUs (AMD EPYC).", "a search by a learned potential (OrbMol-v2, with a cheap continuum), with single points by B3LYP-D4 in C-PCM water in PySCF (3 atoms): 18 s on 8 vCPUs (AMD EPYC).", "relaxation of the likeliest forms by B3LYP-D4 in C-PCM water, in PySCF (3 atoms): 17 s on 4 vCPUs (AMD EPYC).", "vibrations by B3LYP-D4 in C-PCM water, in PySCF, 2 runs (2 to 3 atoms): 5 to 7 s each on 4 vCPUs (AMD EPYC).", "def2-TZVPD single points in PySCF, in four functionals in SMD water, and in ωB97M-V also in C-PCM and a vacuum, 8 runs (2 to 25 atoms): 5 to 883 s each on 4 vCPUs (AMD EPYC, Intel Xeon).", "vibrations by B3LYP-D4 in C-PCM water, in PySCF, 4 runs (25 atoms): 524 to 756 s each on 16 vCPUs (AMD EPYC, Intel Xeon).", "a search of outer waters by a learned potential (OrbMol-v2, with a cheap continuum), 4 runs (61 atoms): 750 to 1,422 s each on 32 vCPUs (AMD EPYC, Intel Xeon).", "relaxation with outer waters by B3LYP-D4 in C-PCM water, in PySCF, 4 runs (61 atoms): 1,318 to 4,862 s each on 16 vCPUs (AMD EPYC, Intel Xeon).", "def2-TZVPD single points in PySCF, in three functionals in SMD water, 4 runs (61 atoms): 1,666 to 2,147 s each on 16 vCPUs (AMD EPYC, Intel Xeon).", "vibrations with outer waters by B3LYP-D4 in C-PCM water, in PySCF, 8 runs (61 atoms): 1,750 to 2,472 s each on 32 vCPUs (AMD EPYC, Intel Xeon).", "relaxation by B3LYP-D4 in C-PCM water, in PySCF (2 atoms): 17 s on 4 vCPUs (AMD EPYC)."]}